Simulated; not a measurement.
{"formula": "Ca4AsPO", "space_group": "I4mm", "property": "point defect", "of": {"defect": "La on Ca's site", "site": ["Ca", "2a", 0, 0, 0.3455]}, "method": {"name": "r²SCAN supercell at one k-point, searched from several starting structures in PBEsol, corrected for its size, and set against HSE06's band edges", "program": "VASP 6.6.1, with our DFT code for the band edges and the permittivity, and pydefect 0.10.1 for the correction"}, "notes": ["Only the nearest neighbours are listed, so longer bonds may be left out.", "The remaining notes are on the crystal's structure and ground state.", "The gap in r²SCAN is typically 20 to 30% too narrow, by our tests."], "caution": "Some of these results are doubtful; see the notes after them.", "structure": {"cell": {"a": 4.508, "c": 15.245}, "sites": [["Ca", "2a", 0, 0, 0], ["Ca", "2a", 0, 0, 0.3455], ["Ca", "4b", 0, 0.5, 0.1679], ["As", "2a", 0, 0, 0.8071], ["P", "2a", 0, 0, 0.5342], ["O", "2a", 0, 0, 0.164]], "relaxed_in": "r²SCAN", "starting_structure": "a calculated one from the Alexandria database"}, "values": {"host_band_gap_eV": 2.03, "stable_charges": [1, 0], "transition_levels": [{"charges": "+1/0", "above_valence_band_eV": 2.02, "below_conduction_band_eV": 0.01, "kind": "shallow donor"}], "formation_energy_with_fermi_level_at_valence_band_top_eV": {"+1": -1.3, "0": 0.72}, "formation_energy_with_fermi_level_in_mid_gap_eV": -0.29, "growth_for_these_energies": {"favours_the_defect": "most", "chemical_potentials_from_elements_at_0_K_eV": {"La": -0.19, "Ca": 0.0}, "in_equilibrium_with": ["elemental Ca", "solid Ca₄P₂O from the Materials Project", "solid CaO from the Materials Project", "solid LaP from the Materials Project"]}}, "ground_state": {"method": "r²SCAN", "program": "our DFT code", "energy_above_hull_meV_per_atom": 1, "magnetic_order": "none"}, "notes_on_the_results": {"notes": ["Charges from +1 to −1 were calculated, in a supercell of 49 atoms whose images lie 10.1 Å apart. There, at one mean-value k-point, away from Γ, VASP relaxed 13 defect structures with PBEsol, and then, with r²SCAN, the best at each charge that the defect held. A relaxation stops, often at its first step in the second functional, once it is predicted to gain under 4 meV more in the first or 8 meV in the second, and that gain is counted. One that runs out of steps may have up to 50 meV left. The size correction (after Kumagai and Oba) uses a static permittivity of 21 to 24 by axis. Of three sites it is on the one that is lowest at a charge of +1, by 0.03 and 0.55 eV in PBEsol. Its other charges were started only there, and on another site its levels may differ.", "Aligned by the mean electrostatic potential, HSE06's valence-band top lies 0.26 eV below r²SCAN's, and its conduction-band bottom 0.14 eV above r²SCAN's, whose gap is 1.63 eV with the supercell's settings. Unless it is said below, a deep level stays put while those edges move, so its depth changes by that edge's shift.", "The level (+1/0) is shallow: no deeper state of its electron was found by a search that began in PBEsol, and a hydrogen-like model with a calculated band mass of 0.32 free-electron masses binds it by under 0.01 eV.", "At a charge of +1, it has 1 O at 2.75 Å, 1 P at 2.86 Å and 4 As at 3.22 Å, where Ca had 1 O at 2.77 Å, 1 P at 2.88 Å and 4 As at 3.24 Å.", "Where La has a partly filled d or f shell, its levels are less sure, since r²SCAN misplaces such a shell. At a charge of −1 the extra electrons spread widely from each of the search's usual starting structures that settled in PBEsol, whose conduction band lies too low. So four distorted starting structures were relaxed again at a k-point where that band lies 0.49 eV higher. None gave a settled structure with those electrons localised in the gap. A DX centre isn't ruled out.", "With the Fermi level at the valence-band top, the formation energy is 3.12 eV at a charge of −1. By these runs that charge is never stable, and in a larger cell the defect may not keep it.", "O₂ is taken as no richer than at 1000 K and 1 bar, and all else is at 0 K. With the Fermi level less than 1.30 eV above the valence-band top its energy is below zero, so it would form until it had pushed the Fermi level back."], "on_the_method": {"known_error": "Twenty donors' levels were 0.15 eV from measured ones on average, but the seven deeper than 0.1 eV were 0.4 off and the worst 1.4; formation energies were 0.5 eV off for Schottky and Frenkel pairs, nearly all in halides, and a like calculation of neutral oxygen vacancies was 0.8 eV off."}}, "run_times": {"this_property": ["Our DFT code, r²SCAN single point (7 atoms, 75 k-points): 5 s on 4 vCPUs (Intel Xeon).", "Our DFT code, HSE06 single point with band energies (7 atoms, 75 k-points, bands at 1 k-point): 16 s on 16 vCPUs (AMD EPYC).", "Our DFT code, r²SCAN single point with band energies (7 atoms, 147 k-points, bands at 4 k-points): 6 s on 4 vCPUs (Intel Xeon).", "Our DFT code, r²SCAN DFPT Γ-point phonons, permittivity and Born charges with their ground state (7 atoms, 100 k-points, 600-point k-mesh for the density and further k-points of its own for the field's response): 45 s on 16 vCPUs (Intel Xeon).", "pydefect, finite-size charge corrections, 14 runs: 2 to 3 s each on 4 vCPUs, summing to 35 s.", "Its runs, timed or not, include those on the perfect crystal, and any on an element, but not those behind its hull of competing phases."]}}